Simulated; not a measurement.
{"series": "Guests making the same hops into vacancies of amorphous W₃₉Si₂₃N₃₈: hop 2, between sites of W", "what_changes": "the guest", "about": "These values are gathered from the members' own records, and the series may have further members that aren't given here. A pair of members is compared in the methods that have both. The methods disagree on it if two put it in opposite orders, each by more than any stated margin, and it's otherwise too close to tell if one is within that margin. Signs are counted likewise. A percentage is null where the mean size is within the margin. Agreement between methods doesn't show that they're right.", "quantities": [{"quantity": "the energy of putting the guest on that site, against both elements, in eV", "methods_and_checks": ["Plane-wave PAW DFT, on paths that a learned potential proposed, in cells of 100 to 120 atoms that learned potentials quenched. The other methods are single points on them, and PBEsol's and RPBE's are scaled to their own volumes. This sort of host hasn't been checked. In metallic glasses, changes between guests in the main method's mean activation over the host's own atom missed those in measured activation energies of diffusion by 105% of their size. Sites differ, and one guest's barriers in one host scatter by a median 60% of their mean."], "members": [{"member": "Li", "r²SCAN": -1.49, "PBEsol": -1.24, "RPBE": -1.47}, {"member": "Be", "r²SCAN": -0.81, "PBEsol": -0.63, "RPBE": -0.75}, {"member": "B", "note": "With no vacancy beside it, the guest slid 1.4 Å off the site.", "r²SCAN": -0.3, "PBEsol": -0.14, "RPBE": -0.4}, {"member": "Na", "r²SCAN": -0.45, "PBEsol": -0.11, "RPBE": -0.33}, {"member": "Mg", "r²SCAN": -1.35, "PBEsol": -1.15, "RPBE": -1.23}, {"member": "Al", "r²SCAN": -1.24, "PBEsol": -1.08, "RPBE": -1.09}, {"member": "Si", "r²SCAN": -0.47, "PBEsol": -0.69, "RPBE": -0.44}, {"member": "K", "r²SCAN": 0.23, "PBEsol": 0.49, "RPBE": 0.46}, {"member": "Ti", "r²SCAN": -2.34, "PBEsol": -2.2, "RPBE": -2.14}, {"member": "V", "r²SCAN": -1.48, "PBEsol": -1.13, "RPBE": -1.22}, {"member": "Cr"}, {"member": "Mn"}, {"member": "Fe"}, {"member": "Co"}, {"member": "Ni"}, {"member": "Cu", "r²SCAN": -0.36, "PBEsol": -0.14, "RPBE": -0.3}, {"member": "Zn", "r²SCAN": -0.34, "PBEsol": -0.15, "RPBE": -0.28}, {"member": "Ga", "r²SCAN": -0.34, "PBEsol": -0.26, "RPBE": -0.26}, {"member": "Ge", "r²SCAN": 0.18, "PBEsol": -0.05, "RPBE": 0.12}, {"member": "Y", "r²SCAN": -2.66, "PBEsol": -2.51, "RPBE": -2.39}, {"member": "Zr", "r²SCAN": -2.3, "PBEsol": -2.15, "RPBE": -2.09}, {"member": "Nb", "r²SCAN": -1.42, "PBEsol": -1.27, "RPBE": -1.28}, {"member": "Mo", "r²SCAN": -0.4, "PBEsol": -0.34, "RPBE": -0.37}, {"member": "Ru", "r²SCAN": -0.39, "RPBE": -0.33}, {"member": "Rh", "r²SCAN": -0.97, "PBEsol": -0.78, "RPBE": -0.86}, {"member": "Ag", "r²SCAN": 0.33, "PBEsol": 0.44, "RPBE": 0.33}, {"member": "In", "r²SCAN": 0.12, "PBEsol": 0.25, "RPBE": 0.3}, {"member": "Sn", "r²SCAN": 0.5, "PBEsol": 0.49, "RPBE": 0.55}, {"member": "Sb", "r²SCAN": 1.03, "PBEsol": 0.85, "RPBE": 1.02}, {"member": "La", "r²SCAN": -2.16, "PBEsol": -2.0, "RPBE": -2.03}, {"member": "Hf", "r²SCAN": -2.21, "PBEsol": -2.06, "RPBE": -1.98}, {"member": "Ta", "r²SCAN": -1.31, "PBEsol": -1.21, "RPBE": -1.17}, {"member": "Re", "r²SCAN": 0.33, "PBEsol": 0.34, "RPBE": 0.33}, {"member": "Ir", "r²SCAN": -0.58, "PBEsol": -0.38, "RPBE": -0.45}, {"member": "Pt", "r²SCAN": -0.87, "PBEsol": -0.67, "RPBE": -0.75}, {"member": "Au", "r²SCAN": 0.26, "PBEsol": 0.37}, {"member": "Bi", "r²SCAN": 1.69, "PBEsol": 1.48, "RPBE": 1.65}]}, {"quantity": "the guest's binding to the vacancy, positive where they attract, in eV", "methods_and_checks": ["Plane-wave PAW DFT, on paths that a learned potential proposed, in cells of 100 to 120 atoms that learned potentials quenched. The other methods are single points on them, and PBEsol's and RPBE's are scaled to their own volumes. This sort of host hasn't been checked. In metallic glasses, changes between guests in the main method's mean activation over the host's own atom missed those in measured activation energies of diffusion by 105% of their size. Sites differ, and one guest's barriers in one host scatter by a median 60% of their mean."], "members": [{"member": "Li", "r²SCAN": -0.55, "PBEsol": -0.57, "RPBE": -0.45}, {"member": "Be", "note": "Its record lists a doubt.", "r²SCAN": -0.18, "PBEsol": -0.26, "RPBE": -0.2}, {"member": "B", "note": "Its record lists a doubt.", "r²SCAN": 0.15, "PBEsol": 0.1, "RPBE": 0.23}, {"member": "Na", "note": "Beside the vacancy the guest led to an arrangement that is lower for the host's own atom too, and that gain would count as binding."}, {"member": "Mg", "note": "Beside the vacancy the guest led to an arrangement that is lower for the host's own atom too, and that gain would count as binding."}, {"member": "Al", "r²SCAN": -0.22, "RPBE": -0.15}, {"member": "Si", "r²SCAN": -0.17, "PBEsol": -0.39, "RPBE": -0.18}, {"member": "K", "note": "Its record lists a doubt.", "r²SCAN": 0.47, "PBEsol": 0.55, "RPBE": 0.3}, {"member": "Ti", "r²SCAN": -0.35, "PBEsol": -0.34, "RPBE": -0.29}, {"member": "V", "r²SCAN": -0.29, "PBEsol": -0.11, "RPBE": -0.14}, {"member": "Cr"}, {"member": "Mn"}, {"member": "Fe"}, {"member": "Co"}, {"member": "Ni"}, {"member": "Cu", "note": "Its record lists a doubt.", "r²SCAN": 0.03, "PBEsol": 0.1}, {"member": "Zn", "note": "Beside the vacancy the guest led to an arrangement that is lower for the host's own atom too, and that gain would count as binding."}, {"member": "Ga", "note": "Its record lists a doubt.", "r²SCAN": -0.2, "PBEsol": -0.25, "RPBE": -0.14}, {"member": "Ge", "r²SCAN": -0.24, "PBEsol": -0.38, "RPBE": -0.21}, {"member": "Y", "note": "Beside the vacancy the guest led to an arrangement that is lower for the host's own atom too, and that gain would count as binding."}, {"member": "Zr", "note": "Its record lists a doubt.", "r²SCAN": -0.25, "PBEsol": -0.22, "RPBE": -0.17}, {"member": "Nb", "note": "The vacancy didn't stay open beside this guest."}, {"member": "Mo", "PBEsol": -0.07, "RPBE": -0.06}, {"member": "Ru", "r²SCAN": -0.65, "PBEsol": -0.65, "RPBE": -0.52}, {"member": "Rh", "note": "Beside the vacancy the guest led to an arrangement that is lower for the host's own atom too, and that gain would count as binding."}, {"member": "Ag", "note": "Beside the vacancy the guest led to an arrangement that is lower for the host's own atom too, and that gain would count as binding."}, {"member": "In", "note": "Its record lists a doubt.", "r²SCAN": 0.96, "RPBE": 0.87}, {"member": "Sn", "note": "Beside the vacancy the guest led to an arrangement that is lower for the host's own atom too, and that gain would count as binding."}, {"member": "Sb", "note": "Beside the vacancy the guest led to an arrangement that is lower for the host's own atom too, and that gain would count as binding."}, {"member": "La", "note": "Beside the vacancy the guest led to an arrangement that is lower for the host's own atom too, and that gain would count as binding."}, {"member": "Hf", "r²SCAN": -0.21, "PBEsol": -0.18, "RPBE": -0.13}, {"member": "Ta", "r²SCAN": -0.16, "PBEsol": -0.15, "RPBE": -0.13}, {"member": "Re", "r²SCAN": -0.13, "PBEsol": -0.14, "RPBE": -0.12}, {"member": "Ir", "r²SCAN": -0.8, "PBEsol": -0.73, "RPBE": -0.63}, {"member": "Pt", "PBEsol": -0.76, "RPBE": -0.65}, {"member": "Au", "note": "The pair falls from its start with hardly any barrier, so that is no resting place."}, {"member": "Bi", "note": "Its record lists a doubt.", "r²SCAN": 1.67, "PBEsol": 1.56, "RPBE": 1.53}]}, {"quantity": "the hop's barrier, in eV", "methods_and_checks": ["Plane-wave PAW DFT, on paths that a learned potential proposed, in cells of 100 to 120 atoms that learned potentials quenched. The other methods are single points on them, and PBEsol's and RPBE's are scaled to their own volumes. This sort of host hasn't been checked. In metallic glasses, changes between guests in the main method's mean activation over the host's own atom missed those in measured activation energies of diffusion by 105% of their size. Sites differ, and one guest's barriers in one host scatter by a median 60% of their mean."], "members": [{"member": "Li", "note": "The guest hardly rests at its start, as its path rises by under 0.05 eV, on the band or in the single points."}, {"member": "Be", "note": "Its record lists a doubt.", "r²SCAN": 0.52, "PBEsol": 0.51, "RPBE": 0.3}, {"member": "B", "note": "Its record lists a doubt.", "r²SCAN": 1.37, "PBEsol": 1.13, "RPBE": 1.27}, {"member": "Na", "note": "From both sites the guest relaxed to within 1 Å of one place, so it makes no hop between them."}, {"member": "Mg", "note": "Its record lists a doubt.", "r²SCAN": 0.1, "RPBE": 0.04}, {"member": "Al", "r²SCAN": 0.44, "RPBE": 0.32}, {"member": "Si", "r²SCAN": 1.03, "PBEsol": 0.87, "RPBE": 0.8}, {"member": "K", "note": "From both sites the guest relaxed to within 1 Å of one place, so it makes no hop between them."}, {"member": "Ti", "r²SCAN": 0.56, "PBEsol": 0.63, "RPBE": 0.48}, {"member": "V", "r²SCAN": 0.82, "PBEsol": 0.85, "RPBE": 0.8}, {"member": "Cr"}, {"member": "Mn"}, {"member": "Fe"}, {"member": "Co"}, {"member": "Ni"}, {"member": "Cu", "note": "Its record lists a doubt.", "r²SCAN": 0.83, "RPBE": 0.74}, {"member": "Zn", "PBEsol": 0.22, "RPBE": 0.13}, {"member": "Ga", "note": "Its record lists a doubt.", "r²SCAN": 0.24, "PBEsol": 0.12, "RPBE": 0.14}, {"member": "Ge", "r²SCAN": 0.82, "PBEsol": 0.67, "RPBE": 0.64}, {"member": "Y", "note": "Its record lists a doubt.", "r²SCAN": 1.97, "PBEsol": 1.99, "RPBE": 1.59}, {"member": "Zr", "note": "Its record lists a doubt.", "r²SCAN": 0.24, "PBEsol": 0.1, "RPBE": 0.28}, {"member": "Nb", "note": "Beside this guest, a host atom (Si) moved into the vacancy, so the guest doesn't make this hop."}, {"member": "Mo", "r²SCAN": 1.27, "PBEsol": 1.15, "RPBE": 1.07}, {"member": "Ru", "r²SCAN": 0.86, "PBEsol": 0.73}, {"member": "Rh", "note": "Its record lists a doubt.", "r²SCAN": 0.95, "PBEsol": 0.93, "RPBE": 0.75}, {"member": "Ag", "note": "Its record lists a doubt.", "r²SCAN": 1.4, "PBEsol": 1.49, "RPBE": 1.14}, {"member": "In", "note": "Its record lists a doubt.", "r²SCAN": 1.61, "PBEsol": 1.65, "RPBE": 1.36}, {"member": "Sn", "note": "Its record lists a doubt.", "PBEsol": 1.89, "RPBE": 1.75}, {"member": "Sb", "note": "Its record lists a doubt.", "r²SCAN": 3.16, "PBEsol": 2.62, "RPBE": 2.69}, {"member": "La", "note": "From both sites the guest relaxed to within 1 Å of one place, so it makes no hop between them."}, {"member": "Hf", "r²SCAN": 0.26, "PBEsol": 0.1, "RPBE": 0.28}, {"member": "Ta", "PBEsol": 1.26, "RPBE": 1.14}, {"member": "W", "r²SCAN": 1.41, "PBEsol": 1.29, "RPBE": 1.21}, {"member": "Re", "r²SCAN": 1.21, "PBEsol": 1.09, "RPBE": 1.04}, {"member": "Ir", "r²SCAN": 0.83, "PBEsol": 0.67, "RPBE": 0.67}, {"member": "Pt", "PBEsol": 0.52, "RPBE": 0.45}, {"member": "Au", "note": "The guest hardly rests at its start, as its path rises by under 0.05 eV, on the band or in the single points."}, {"member": "Bi", "note": "Its record lists a doubt.", "r²SCAN": 1.99, "PBEsol": 1.93, "RPBE": 1.67}]}, {"quantity": "the energy of forming the vacancy beside the guest and making the hop, over that for the host's own atom, in eV", "methods_and_checks": ["Plane-wave PAW DFT, on paths that a learned potential proposed, in cells of 100 to 120 atoms that learned potentials quenched. The other methods are single points on them, and PBEsol's and RPBE's are scaled to their own volumes. This sort of host hasn't been checked. In metallic glasses, changes between guests in the main method's mean activation over the host's own atom missed those in measured activation energies of diffusion by 105% of their size. Sites differ, and one guest's barriers in one host scatter by a median 60% of their mean."], "members": [{"member": "Li", "note": "The guest hardly rests at its start, as its path rises by under 0.05 eV, on the band or in the single points."}, {"member": "Be", "note": "Its record lists a doubt.", "PBEsol": -0.52, "RPBE": -0.71}, {"member": "B", "note": "Its record lists a doubt.", "r²SCAN": -0.19, "PBEsol": -0.25, "RPBE": -0.18}, {"member": "Na", "note": "From both sites the guest relaxed to within 1 Å of one place, so it makes no hop between them."}, {"member": "Mg", "note": "Beside the vacancy the guest led to an arrangement that is lower for the host's own atom too, and that gain would count as binding."}, {"member": "Al", "r²SCAN": -0.74, "PBEsol": -0.75, "RPBE": -0.74}, {"member": "Si", "r²SCAN": -0.2, "PBEsol": -0.04, "RPBE": -0.23}, {"member": "K", "note": "From both sites the guest relaxed to within 1 Å of one place, so it makes no hop between them."}, {"member": "Ti", "r²SCAN": -0.5, "PBEsol": -0.32, "RPBE": -0.43}, {"member": "V", "r²SCAN": -0.29, "PBEsol": -0.33}, {"member": "Cr"}, {"member": "Mn"}, {"member": "Fe"}, {"member": "Co"}, {"member": "Ni"}, {"member": "Cu", "note": "Its record lists a doubt.", "r²SCAN": -0.6, "PBEsol": -0.47, "RPBE": -0.55}, {"member": "Zn", "note": "Beside the vacancy the guest led to an arrangement that is lower for the host's own atom too, and that gain would count as binding."}, {"member": "Ga", "note": "Its record lists a doubt.", "r²SCAN": -0.97, "RPBE": -0.93}, {"member": "Ge", "r²SCAN": -0.35, "PBEsol": -0.24, "RPBE": -0.35}, {"member": "Y", "note": "Beside the vacancy the guest led to an arrangement that is lower for the host's own atom too, and that gain would count as binding."}, {"member": "Zr", "note": "Its record lists a doubt.", "PBEsol": -0.98, "RPBE": -0.76}, {"member": "Nb", "note": "Beside this guest, a host atom (Si) moved into the vacancy, so the guest doesn't make this hop."}, {"member": "Mo", "r²SCAN": -0.06}, {"member": "Ru", "r²SCAN": 0.1}, {"member": "Rh", "note": "Beside the vacancy the guest led to an arrangement that is lower for the host's own atom too, and that gain would count as binding."}, {"member": "Ag", "note": "Beside the vacancy the guest led to an arrangement that is lower for the host's own atom too, and that gain would count as binding."}, {"member": "In", "note": "Its record lists a doubt.", "r²SCAN": -0.75, "PBEsol": -0.56, "RPBE": -0.72}, {"member": "Sn", "note": "Beside the vacancy the guest led to an arrangement that is lower for the host's own atom too, and that gain would count as binding."}, {"member": "Sb", "note": "Beside the vacancy the guest led to an arrangement that is lower for the host's own atom too, and that gain would count as binding."}, {"member": "La", "note": "From both sites the guest relaxed to within 1 Å of one place, so it makes no hop between them."}, {"member": "Hf", "r²SCAN": -0.93, "PBEsol": -1.01, "RPBE": -0.8}, {"member": "Ta", "PBEsol": 0.12, "RPBE": 0.06}, {"member": "Re", "r²SCAN": -0.07, "PBEsol": -0.07, "RPBE": -0.05}, {"member": "Ir", "r²SCAN": 0.22, "PBEsol": 0.11}, {"member": "Pt", "r²SCAN": 0.01, "PBEsol": -0.01, "RPBE": -0.11}, {"member": "Au", "note": "The guest hardly rests at its start, as its path rises by under 0.05 eV, on the band or in the single points."}, {"member": "Bi", "note": "Its record lists a doubt.", "r²SCAN": -1.09, "RPBE": -1.07}]}]}